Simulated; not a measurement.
{"formula": "BaCuPuSe3", "space_group": "Cmcm", "property": "orbital make-up of the electronic states", "method": {"name": "r²SCAN+rVV10, with Löwdin's projections of the states", "program": "our DFT code", "known_error": "In our tests on 61 crystals, our DFT code and VASP agreed within 0.05 eV on a centre and 1 point on a share nine times in ten, but another choice of orbitals often changes a share by 10 to 60% of itself, and typically moves a centre by 0.1 eV, or by 0.3 for an early metal's d and 0.7 for a metal's p."}, "notes": ["Our DFT code projects the states on free atoms' orbitals, made orthogonal by Löwdin's method, and our own script averages over energy, so counts and shares are approximate.", "A shell's centre is the mean energy of the middle 80% of its filled states, over all its element's atoms, and its marks are the means around their 10% and 90% points. Its count includes its share of the bonds, so a formally empty shell has one too.", "Energies are from the valence-band top, and states are counted down to −12 eV, or −17 for Ba 5p, Pu 6d and Se 4p. A shell may have gaps between its marks, so its centre is a mean and needn't be a level. Weight in a distant band can pull a mark far out, and the centre too.", "In reality the 5f states of Pu are much changed by spin–orbit coupling and by correlation, which are left out, so their figures are only a rough guide.", "The shares of the highest filled and the lowest empty state are means over any states that are degenerate with them. Those within 0.3 eV can differ, since a flatter band nearby can outweigh that state.", "The rest of the states lies in shells that aren't named, such as most elements' outer s, or in no orbital, as between the atoms. Most metals' empty p shells aren't projected on, so their neighbours' counts and shares take in part of that weight.", "The empty d shell of Ba is projected on for the shares, and not for the counts.", "The d shells of Ba and Pu are wide enough to take in part of the neighbours' states, so their weight in the filled states can be too high.", "These states are calculated without spin–orbit coupling, which would split Ba 5p and Se 4p.", "The remaining notes are on the crystal's structure and ground state.", "A partly filled 5f shell has several states in r²SCAN, and a calculation can end in one that is up to 0.1 eV per atom above the lowest, with another gap and another ranking of the magnetic orders.", "r²SCAN puts the filled 5f levels of plutonium too high and the empty ones too low, so the real gap may be much wider than r²SCAN's.", "r²SCAN+rVV10 can choose the wrong magnetic order, or give one to a crystal that really has none."], "caution": "The crystal's structure or ground state is in some doubt; see the notes after the results.", "values": {"filled_shells": {"Ba 5p": {"electrons_per_atom": 6.0, "centre_eV": -13.7, "lower_mark_eV": -14.4, "upper_mark_eV": -12.7}, "Cu 3d": {"electrons_per_atom": 9.7, "centre_eV": -2.51, "lower_mark_eV": -3.8, "upper_mark_eV": -1.4}, "Pu 6d": {"electrons_per_atom": 2.2, "centre_eV": null, "lower_mark_eV": null, "upper_mark_eV": -1.8}, "Pu 5f": {"electrons_per_atom": 5.4, "centre_eV": -0.91, "lower_mark_eV": -2.2, "upper_mark_eV": -0.4}, "Se 4p": {"electrons_per_atom": 4.8, "centre_eV": -3.26, "lower_mark_eV": -4.8, "upper_mark_eV": -1.5}}, "shares_within_0.3_eV_of_the_valence_band_top_percent": {"Pu 5f": 59, "Se 4p": 27, "Cu 3d": 8, "Pu 6d": 2, "Ba 5d": 1, "the rest": 2}, "shares_within_0.3_eV_of_the_conduction_band_bottom_percent": {"Pu 5f": 82, "Se 4p": 6, "Ba 5d": 4, "Pu 6d": 4, "Cu 3d": 1, "the rest": 2}, "shares_of_the_highest_filled_state_percent": {"Pu 5f": 45, "Se 4p": 41, "Cu 3d": 10, "Ba 5d": 1, "the rest": 3}, "shares_of_the_lowest_empty_state_percent": {"Pu 5f": 88, "Se 4p": 5, "Ba 5d": 2, "Cu 3d": 2, "the rest": 2}}, "structure": {"cell": {"a": 4.2, "b": 13.925, "c": 10.793}, "sites": [["Ba", "4c", 0, 0.2541, 0.25], ["Cu", "4c", 0, 0.5334, 0.25], ["Pu", "4a", 0, 0, 0], ["Se", "4c", 0, 0.9312, 0.25], ["Se", "8f", 0, 0.3636, 0.5664]], "relaxed_in": "r²SCAN+rVV10", "starting_structure": "a calculated one from the Alexandria database"}, "ground_state": {"method": "r²SCAN+rVV10", "program": "our DFT code", "energy_above_hull_meV_per_atom": 0, "magnetic_order": "antiferromagnetic", "kind_of_order_is_decided_in_this_method": false}, "notes_on_the_results": {"notes": ["Part of Pu 6d lies far down, among the s bands, which pull its lower mark down to −13.5 eV, and can pull its centre too, which comes out at −5.09 eV, so neither is given as a value.", "The highest energy at which Ba 5p holds most of the states is −13.46 eV, with no empty range between that and the next filled states.", "The remaining notes are on the crystal's structure and ground state.", "The ground state's moments on plutonium are the spins alone, without the orbital moments that spin–orbit coupling brings. The real moments on plutonium, and their order, may be quite different, or they may vanish.", "The ground state's band edges weren't searched for again with spin–orbit coupling, so its gap with that may be too wide."]}, "run_times": {"this_property": ["Our DFT code, r²SCAN+rVV10 single point with density of states, 2 runs (24 atoms, 72 k-points, 17×17×17 k-mesh for the density of states, spin-polarised): 37 to 45 min each on 16 vCPUs (Intel Xeon).", "Of these, the runs added for the analysis of the shells (methods run: r²SCAN+rVV10) used 12 vCPU-hours.", "Of these, the runs added for the analysis of the band edges (methods run: r²SCAN+rVV10) used 9.7 vCPU-hours.", "A calculation may also rest on runs that weren't added for it."]}}